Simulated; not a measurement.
{"series": "RuO(Cp)* (Cp is cyclopentadienyl, C5H5), on the clean faces of conductors", "what_changes": "the face", "about": "These values are gathered from the members' own records, and the series may have further members that aren't given here. A pair of members is compared in the methods that have both. The methods disagree on it if two put it in opposite orders, each by more than any stated margin, and it's otherwise too close to tell if one is within that margin. Signs are counted likewise. A percentage is null where the mean size is within the margin. Agreement between methods doesn't show that they're right.", "quantities": [{"quantity": "the energy of Ru(solid) + 5 CH4(g) + H2O(g) → RuO(Cp)* + 8.5 H2(g), in eV", "methods_and_checks": ["Plane-wave PAW DFT. rev-vdW-DF2 made the structures and vibrations, from starts that learned potentials proposed, and r²SCAN+rVV10, optB88-vdW and RPBE are single points on those structures. optB88-vdW is close kin to rev-vdW-DF2, so their agreement shows little, and RPBE has no dispersion, so it binds large fragments too weakly. A star marks what is adsorbed. Each fragment is alone in its cell on a clean face, where a film that grows is crowded and rough. Energies are electronic, with no zero-point energy unless they say so. Against 9 binding energies of H, O and small molecules on Ru, Rh and Ir, derived from measurements, the mean absolute error was 0.33 eV (29% of the mean size) in rev-vdW-DF2, 0.49 (43%) in r²SCAN+rVV10, 0.33 (29%) in optB88-vdW and 0.29 (25%) in RPBE. In rev-vdW-DF2, all of them were too strong. RPBE's error is mostly that of NH₃ and two alkanes, which it binds too weakly or not at all. In rev-vdW-DF2, 7 differences between them of over 0.2 eV (0.61 on average) were 25% off, and 100% had the right sign. So rev-vdW-DF2 missed our pass mark (0.2 eV and 25%, with differences under 50% off and 85% right in sign). Trends between faces are barely tested. No measured case had a halogen, a precursor or a large ligand, or was on Mo or a compound. In all 26 whole reactions that were checked against tabulated enthalpies (of metal halides, carbonyls and RuO₄), all four methods put the way from the gaseous precursor to the film too far uphill, by a mean 1.6 to 1.9 eV a molecule (47% to 57% of the mean size). Their spread doesn't show this error, and how it's shared among the steps is unknown."], "members": [{"member": "Ru(0001)", "rev-vdW-DF2": 4.98, "r²SCAN+rVV10": 5.44, "optB88-vdW": 4.87, "RPBE": 6.63}, {"member": "Ru(10-11)", "note": "It has a ring that lies on the slab, and holds its Ru by only one carbon, so it's well on the way to splitting.", "rev-vdW-DF2": 3.99, "r²SCAN+rVV10": 4.4, "optB88-vdW": 4.02, "RPBE": 6.32}, {"member": "Ru(10-15)", "note": "It has a ring that lies on the slab, and holds its Ru by only one carbon, so it's well on the way to splitting.", "rev-vdW-DF2": 3.41, "r²SCAN+rVV10": 3.84, "optB88-vdW": 3.4, "RPBE": 5.44}], "agreement": {"margin": 0.05, "all methods but RPBE": {"on_each_member's_sign": {"agree": 3, "disagree": 0}, "on_each_pair's_order": {"agree": 3, "disagree": 0}}, "all methods": {"on_each_member's_sign": {"agree": 3, "disagree": 0}, "on_each_pair's_order": {"agree": 3, "disagree": 0}}, "r²SCAN+rVV10 against rev-vdW-DF2": {"on_each_member's_sign": {"agree": 3, "disagree": 0}, "on_each_pair's_order": {"agree": 3, "disagree": 0}, "mean_difference": 0.433, "mean_absolute_difference_as_percent_of_the_mean_size": 10.5, "mean_absolute_difference_in_changes_between_members_as_percent_of_their_mean_size": 3.2}, "optB88-vdW against rev-vdW-DF2": {"on_each_member's_sign": {"agree": 3, "disagree": 0}, "on_each_pair's_order": {"agree": 3, "disagree": 0}, "mean_difference": -0.03, "mean_absolute_difference_as_percent_of_the_mean_size": 1.2, "mean_absolute_difference_in_changes_between_members_as_percent_of_their_mean_size": 8.9}, "RPBE against rev-vdW-DF2": {"on_each_member's_sign": {"agree": 3, "disagree": 0}, "on_each_pair's_order": {"agree": 3, "disagree": 0}, "mean_difference": 2.0, "mean_absolute_difference_as_percent_of_the_mean_size": 48.5, "mean_absolute_difference_in_changes_between_members_as_percent_of_their_mean_size": 43.3}}}]}